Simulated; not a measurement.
{"formula": "Co3Pd4", "space_group": "C2/m", "property": "magnetocrystalline anisotropy and orbital moments", "method": {"name": "r²SCAN with spin–orbit coupling, in the projected form, by second variation, summed by tetrahedra, without the spins' canting", "program": "dft", "known_error": "On 20 ferromagnetic metals in our tests, given their measured structures and orders, it had the measured easy direction for 16 and the anisotropy constant within a factor of two for 10, but another order can reverse its sign. r²SCAN has no unique form for spins that can tilt. On 60 random magnets with small cells, in the DFT code but with smearing, older PAW data and coarser k-meshes, the spin–orbit part in its multicollinear form, which we trust less, differed from the projected form's by a median of 21%, and had the other sign for 6."}, "notes": ["The anisotropy field is 2K/M, the magnetic hardness is √(K/μ₀M²), and the bound on the energy product is for a coercivity as large as that field.", "The anisotropy is for 0 K, and includes the dipolar energy. We haven't tested the orbital moments against measurements.", "An element's sites are numbered as they come in the structure.", "The remaining notes are on the crystal's structure and ground state.", "r²SCAN puts the magnetic metals Cr, Fe and Co too low in energy beside many of their compounds, so one that has been made can seem unstable, most of all where that element is among its competing phases.", "r²SCAN can give a metal moments that are too large, or that the real one lacks, and can choose the wrong order."], "values": {"anisotropy_constant_MJ_per_m3": 0.52, "anisotropy_energy_meV_per_magnetic_atom": 0.1, "easy_axis": "b", "hard_axis": "[203]", "direction_is_clear_of_the_k_point_error": true, "anisotropy_field_T": 1.4, "magnetic_hardness_parameter": 0.88, "bound_on_the_energy_product_kJ_per_m3": 167, "spin_magnetisation_T": 0.92, "orbital_moments_μB": {"spins along b": {"Co1": 0.094, "Co2": 0.091, "Pd1": 0.036, "Pd2": 0.028}, "spins along [−0.85 0 1]": {"Co1": 0.089, "Co2": 0.094, "Pd1": 0.034, "Pd2": 0.025}}}, "structure": {"cell": {"a": 8.381, "b": 3.75, "c": 6.113, "beta": 100.03}, "sites": [["Co", "2a", 0, 0, 0], ["Co", "4i", 0.1498, 0, 0.4314], ["Pd", "4i", 0.2917, 0, 0.853], ["Pd", "4i", 0.4291, 0, 0.292]], "relaxed_in": "r²SCAN", "starting_structure": "a calculated one from the Alexandria database"}, "ground_state": {"method": "r²SCAN", "program": "dft", "energy_above_hull_meV_per_atom": 56, "magnetic_order": "ferromagnetic"}, "notes_on_the_results": {"notes": ["Spin–orbit coupling is added to the collinear state by second variation. In r²SCAN the spin moments within atomic spheres are Co1 2.23, Co2 2.21, Pd1 0.32, Pd2 0.27 μB. The magnetic atoms are taken to be those of Co1 and Co2.", "The easiest direction is b. Spins along [−0.85 0 1] cost 0.102 meV per magnetic atom more, and along [203], the hardest, 0.337. The barrier between the first two is K = 0.52 MJ/m³, to within about 0.03 from the k-points and how they are summed.", "In meV per magnetic atom, the energy along [−0.85 0 1] less that along b is made of +0.091 from spin–orbit coupling in second variation with smearing, +0.007 from removing the smearing and +0.004 from the dipolar fields between the atoms (without a sample's shape). Half the change in each element's spin–orbit energy is Co −0.022, Pd +0.110. That splits what two elements cause together equally between them, and would add up to the first part if second order were exact.", "Orbital moments are means over a site's atoms, projected on orthogonalised (Löwdin) atomic orbitals, in second variation, and positive where parallel to the atom's spin.", "The dipolar part is summed over the spin density of the run without spin–orbit coupling. It leaves out each atom's field on itself, taking an atom to be all the points that lie nearest to it.", "In its projected form, r²SCAN sees the spin density only along the direction that is being tested, so a tilt of the spins away from that direction has no exchange field. Symmetry lets the spins cant when they lie along some of these directions. The projected form leaves out the energy of that canting, which can exceed the whole anisotropy, and reverse its sign.", "The finest k-mesh has 12,960 points. The directions' energies are summed on it by tetrahedra, which have no smearing but converge more slowly with the k-mesh. The density, the spin and orbital moments and the elements' shares have a Gaussian smearing of 0.1 eV. The PAW data and the cutoff, of 561 eV, are the defaults of the DFT code."]}, "run_times": {"this_property": ["r²SCAN single point (7 atoms, 480 k-points, spin-polarised): 26 s on 8 vCPUs (Intel Xeon).", "NumPy and SciPy, dipolar sum over the spin density: 2 s on 8 vCPUs (Intel Xeon).", "r²SCAN single point with force-theorem magnetic anisotropy, continued from the converged state, 2 runs (7 atoms, 480 k-points, spin-polarised): 3.4 min (3,840-point k-mesh for the non-self-consistent bands) and 7.7 min (12,960-point k-mesh for the non-self-consistent bands) on 8 vCPUs (Intel Xeon).", "Together these used 92 vCPU-minutes."]}}